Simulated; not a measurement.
{"material": "amorphous SiO₂/largely crystalline HfO₂ with an oxide layer of 75% Rb and 25% U", "family": "dipole layers between amorphous silica and largely crystalline hafnia", "design": {"dopant": "Rb", "codopant": "U", "share": 25}, "added_cations_1e14_per_cm2": {"Rb": 5.44, "U": 1.81}, "method": "Learned potentials made this structure. NEP89 quenched the two films, and PET-MAD relaxed them, and then, with every mass set to 25 u, melted the middle of the stack at 5000 K, held it at 3200 K for 4.5 ps, cooled it to 1400 K in 9 ps and then to 100 K, and relaxed it. r²SCAN at 500 eV (PAW, Γ point, dipole correction) then relaxed it for up to 12 steps, towards 0.12 eV/Å. Atoms tagged 0 stayed where the potentials put them, and those tagged 2 moved as one body. The undoped stacks' and crystalline oxides' values were calculated beforehand in the DFT code, with the same PAW files. A threshold shift is the vacuum step of a blank, which is the same stack with a layer of HfO₂, less this stack's.", "check_against_measurements": "This method missed its check: for six elements, differences between mean shifts were 0.32 V off, where 0.25 was allowed and predicting no change gives 0.44. That supports a large change's direction, and not its size. The other quantities are unchecked. No measured shift was compared for Rb. No measured shift was compared for U.", "limits": "There is no silicon channel, gate metal or fixed charge, and the layer was put at the interface by hand. The potentials have no explicit long-range electrostatics. PET-MAD's energies favour large dipoles more than r²SCAN's do, so it probably exaggerates differences between layers. The slab's free faces can set its gap. The melt's height is fixed by an assumed volume for each oxide, which the added thickness mostly repeats.", "note": "This is one small glass. Its step scatters from glass to glass by 0.6 to 1.2 V, depending on the layer, so only the mean of many is a prediction. A state's shares are as the DFT code divides it among the atoms, and another division would give other shares.", "zero_of_the_shifts": "The blank only adds HfO₂ to HfO₂, which should shift nothing, yet its vacuum step lies 0.26 ± 0.05 V from that of the stack with no layer, for an unknown cause. So the zero of these shifts is unsure by about that much, and those from the blank were mostly more negative than the measured ones.", "threshold_shift_of_all_cells_V": {"mean": -1.321, "standard_error": 0.109, "cells": 113, "mean_from_the_stack_with_no_layer": -1.048}, "left_out_of_the_mean_because": "the gap was under 0.2 eV", "r2SCAN": {"vacuum_step_hafnia_less_silica_eV": -2.752, "slab_gap_eV": 0.039, "highest_filled_state_shares": {"O": 0.94, "Si": 0.06, "Hf": 0.0, "Rb": 0.0, "U": 0.0}, "lowest_empty_state_shares": {"O": 0.1, "Si": 0.0, "Hf": 0.0, "Rb": 0.0, "U": 0.9}, "threshold_shift_V": 1.334, "largest_force_left_eV_per_angstrom": 0.066, "dopants": {"Rb": {"effective_coordination_number": 7.08, "oxygen_bond_angstrom": 2.952, "share_of_its_oxygens_on_Si": 0.68, "share_of_its_oxygens_on_Hf": 0.45}, "U": {"effective_coordination_number": 5.63, "oxygen_bond_angstrom": 2.071, "share_of_its_oxygens_on_Si": 0.2, "share_of_its_oxygens_on_Hf": 0.7}}, "Si_O_Si_bridges": 42, "oxygens_on_one_Si": 12, "O_O_bonds": 0}, "structure_from_the_learned_potentials": {"cell_angstrom": [10.5, 10.5, 30.0], "elements": "O O O O O O Si O O O O O Si Si O O Si O O Si O O Si Si O O O Si O Si Si O O O O O Si O O O Si O O Si Si Si O Si Si Si Si Si O O Si Si O O O O O Si O O Si O O O O O O O Hf O Hf Hf O Hf Hf Hf O Hf O O O O O O O Hf Hf O Hf Hf O O O O Hf O O O Hf O O O O Hf O O O O O Hf O O O Hf Hf Hf O Hf O O O Hf Hf O O O O O O O O O O Hf Hf O O O Hf O O Rb O Rb O O O U Rb O Rb O U O O Rb Rb", "tags": "11011101000011110100001111110101011001101010001011111001111110011000000121112121222212212121211121221121211211122111211112222122112212222121112211111111111111111", "positions_angstrom": [[9.277, 4.428, 11.165], [3.162, 0.263, 12.188], [5.738, 10.232, 6.559], [0.714, 6.322, 12.009], [1.402, 4.009, 10.948], [3.904, 3.329, 11.729], [6.43, 6.566, 7.788], [9.355, 8.348, 14.74], [1.25, 0.537, 7.672], [0.655, 1.933, 5.552], [3.642, 8.702, 6.997], [6.142, 5.999, 9.309], [5.333, 2.563, 11.565], [4.751, 6.235, 10.183], [10.028, 1.301, 9.293], [5.011, 6.622, 11.677], [0.728, 7.141, 8.188], [5.193, 2.738, 7.656], [9.621, 7.134, 5.642], [8.644, 1.46, 8.527], [10.139, 5.967, 7.946], [3.02, 0.403, 5.879], [2.921, 3.782, 10.478], [9.74, 1.23, 13.259], [7.181, 8.333, 13.219], [8.819, 2.207, 12.341], [9.418, 8.131, 11.934], [0.266, 4.691, 11.967], [0.461, 9.756, 5.447], [6.116, 8.771, 14.399], [0.999, 1.764, 8.709], [2.944, 2.694, 9.22], [2.16, 6.698, 7.536], [0.69, 7.468, 9.765], [6.698, 3.475, 11.638], [4.944, 6.432, 7.073], [1.363, 0.512, 6.056], [7.954, 2.462, 9.668], [8.82, 10.384, 13.152], [7.773, 0.113, 8.301], [4.44, 1.962, 8.754], [8.379, 9.39, 6.13], [9.613, 5.431, 18.252], [7.14, 9.61, 7.187], [4.124, 10.233, 6.937], [3.674, 7.267, 7.708], [5.407, 1.53, 12.836], [10.28, 2.947, 6.537], [0.392, 7.758, 11.31], [8.776, 8.785, 13.302], [1.651, 0.19, 11.55], [8.262, 3.134, 11.121], [0.23, 4.187, 13.442], [0.056, 8.493, 7.593], [9.87, 8.713, 6.14], [4.211, 0.538, 13.371], [0.68, 0.94, 12.611], [1.332, 9.054, 11.665], [3.688, 5.04, 9.882], [4.942, 9.61, 13.643], [6.706, 8.364, 18.112], [9.252, 5.818, 6.59], [8.962, 2.128, 7.075], [5.387, 7.545, 15.182], [8.115, 5.5, 17.661], [9.746, 4.379, 5.946], [3.961, 7.389, 9.303], [6.796, 8.162, 7.851], [7.65, 5.815, 6.995], [4.055, 0.388, 8.43], [0.745, 3.134, 7.852], [1.656, 0.926, 10.142], [5.205, 6.632, 23.023], [8.599, 6.434, 20.934], [1.615, 8.413, 18.019], [4.783, 7.992, 17.095], [5.204, 2.748, 24.496], [6.911, 7.914, 20.101], [3.454, 4.044, 24.126], [3.676, 9.922, 20.47], [1.705, 2.748, 24.499], [6.956, 9.295, 24.124], [10.455, 0.265, 22.738], [6.955, 2.794, 22.542], [3.67, 8.295, 19.054], [5.207, 8.0, 24.494], [5.204, 10.44, 24.548], [7.108, 5.826, 18.977], [3.453, 2.793, 22.542], [3.257, 2.587, 20.405], [3.455, 9.294, 24.124], [9.037, 1.122, 20.967], [6.952, 4.044, 24.126], [10.329, 2.401, 20.064], [1.592, 6.456, 18.608], [1.768, 6.42, 20.986], [3.455, 0.266, 22.735], [0.08, 0.549, 19.033], [8.703, 6.63, 23.024], [10.458, 8.045, 22.538], [5.348, 6.461, 20.837], [9.093, 3.972, 20.484], [10.455, 9.292, 24.125], [1.59, 9.216, 20.095], [3.456, 5.517, 22.737], [1.629, 1.459, 20.971], [5.513, 9.294, 20.536], [1.704, 6.63, 23.022], [3.607, 1.129, 14.733], [1.219, 3.885, 20.038], [4.761, 2.705, 17.14], [8.705, 7.999, 24.495], [8.704, 10.441, 24.553], [7.311, 4.702, 20.76], [6.23, 3.446, 19.738], [8.101, 6.605, 16.502], [10.456, 2.792, 22.544], [8.446, 8.575, 16.593], [10.23, 9.864, 20.676], [3.419, 6.313, 19.762], [4.721, 1.322, 20.954], [5.206, 1.381, 23.024], [3.456, 8.043, 22.54], [1.704, 5.19, 24.549], [5.204, 5.19, 24.551], [5.49, 4.28, 18.115], [1.705, 1.38, 23.026], [8.706, 2.75, 24.499], [9.775, 2.677, 18.059], [7.266, 4.226, 17.073], [8.701, 5.19, 24.552], [6.953, 5.516, 22.737], [10.202, 8.46, 17.564], [6.958, 8.045, 22.539], [1.704, 7.999, 24.493], [6.957, 0.268, 22.736], [1.706, 10.44, 24.552], [0.13, 5.56, 19.996], [10.454, 4.044, 24.128], [4.586, 6.104, 17.891], [3.784, 4.313, 19.532], [1.664, 10.309, 16.88], [8.707, 1.382, 23.027], [10.452, 5.516, 22.738], [2.866, 7.931, 16.541], [3.071, 7.246, 13.497], [1.774, 2.324, 16.88], [0.717, 5.172, 15.898], [5.238, 1.727, 10.202], [8.617, 8.969, 20.165], [6.953, 9.566, 15.5], [3.38, 1.112, 16.856], [5.841, 9.362, 10.605], [9.888, 1.588, 14.851], [6.988, 1.87, 15.279], [3.292, 0.952, 19.034], [10.411, 1.138, 16.958], [4.642, 10.135, 16.996], [8.712, 0.192, 17.014], [7.08, 5.59, 13.41], [6.897, 0.85, 19.132]]}, "structure_after_r2SCAN": {"cell_angstrom": [10.5, 10.5, 30.0], "elements": "O O O O O O Si O O O O O Si Si O O Si O O Si O O Si Si O O O Si O Si Si O O O O O Si O O O Si O O Si Si Si O Si Si Si Si Si O O Si Si O O O O O Si O O Si O O O O O O O Hf O Hf Hf O Hf Hf Hf O Hf O O O O O O O Hf Hf O Hf Hf O O O O Hf O O O Hf O O O O Hf O O O O O Hf O O O Hf Hf Hf O Hf O O O Hf Hf O O O O O O O O O O Hf Hf O O O Hf O O Rb O Rb O O O U Rb O Rb O U O O Rb Rb", "tags": "11011101000011110100001111110101011001101010001011111001111110011000000121112121222212212121211121221121211211122111211112222122112212222121112211111111111111111", "positions_angstrom": [[9.25, 4.452, 11.083], [3.18, 0.192, 12.006], [5.738, 10.232, 6.559], [0.627, 6.314, 12.002], [1.4, 4.04, 10.9], [3.882, 3.282, 11.702], [6.43, 6.566, 7.788], [9.289, 8.249, 14.478], [1.25, 0.537, 7.672], [0.655, 1.933, 5.552], [3.642, 8.702, 6.997], [6.142, 5.999, 9.309], [5.334, 2.575, 11.471], [4.761, 6.241, 10.18], [10.019, 1.322, 9.311], [5.023, 6.625, 11.673], [0.728, 7.141, 8.188], [5.063, 2.715, 7.474], [9.621, 7.134, 5.642], [8.644, 1.46, 8.527], [10.139, 5.967, 7.946], [3.02, 0.403, 5.879], [2.918, 3.781, 10.446], [9.74, 1.214, 13.094], [7.126, 8.35, 12.95], [8.809, 2.194, 12.211], [9.346, 8.122, 11.703], [0.229, 4.68, 11.896], [0.461, 9.756, 5.447], [6.078, 8.682, 14.165], [0.999, 1.764, 8.709], [2.928, 2.703, 9.191], [2.16, 6.698, 7.536], [0.774, 7.431, 9.752], [6.686, 3.494, 11.604], [4.944, 6.432, 7.073], [1.363, 0.512, 6.056], [7.919, 2.497, 9.598], [8.832, 10.364, 12.973], [7.773, 0.113, 8.301], [4.399, 1.987, 8.659], [8.379, 9.39, 6.13], [9.587, 5.229, 17.937], [7.14, 9.61, 7.187], [4.124, 10.233, 6.937], [3.674, 7.267, 7.708], [5.435, 1.441, 12.659], [10.28, 2.947, 6.537], [0.364, 7.734, 11.252], [8.718, 8.768, 13.064], [1.64, 0.15, 11.466], [8.234, 3.164, 11.038], [0.175, 4.107, 13.342], [0.056, 8.493, 7.593], [9.87, 8.713, 6.14], [4.214, 0.482, 13.177], [0.716, 0.936, 12.542], [1.279, 9.038, 11.646], [3.72, 5.027, 9.884], [4.877, 9.543, 13.507], [6.678, 8.169, 17.822], [9.252, 5.818, 6.59], [8.962, 2.128, 7.075], [5.402, 7.407, 14.914], [8.096, 5.304, 17.332], [9.746, 4.379, 5.946], [3.961, 7.389, 9.303], [6.796, 8.162, 7.851], [7.65, 5.815, 6.995], [4.055, 0.388, 8.43], [0.745, 3.134, 7.852], [1.658, 0.918, 10.09], [5.177, 6.426, 22.693], [8.561, 6.238, 20.605], [1.594, 8.196, 17.715], [4.75, 7.796, 16.806], [5.177, 2.542, 24.166], [6.906, 7.693, 19.786], [3.427, 3.838, 23.796], [3.656, 9.69, 20.188], [1.677, 2.543, 24.169], [6.928, 9.09, 23.794], [10.427, 0.06, 22.408], [6.927, 2.589, 22.212], [3.627, 8.08, 18.752], [5.18, 7.795, 24.164], [5.177, 10.235, 24.218], [7.089, 5.616, 18.653], [3.425, 2.588, 22.212], [3.218, 2.371, 20.077], [3.427, 9.089, 23.794], [9.005, 0.908, 20.645], [6.925, 3.839, 23.796], [10.292, 2.213, 19.771], [1.561, 6.247, 18.304], [1.744, 6.198, 20.667], [3.427, 0.061, 22.405], [0.092, 0.366, 18.731], [8.675, 6.425, 22.694], [10.431, 7.839, 22.208], [5.338, 6.224, 20.515], [9.068, 3.784, 20.187], [10.428, 9.086, 23.795], [1.557, 9.007, 19.789], [3.428, 5.311, 22.407], [1.594, 1.255, 20.653], [5.477, 9.053, 20.235], [1.677, 6.425, 22.692], [3.569, 1.119, 14.5], [1.194, 3.678, 19.699], [4.747, 2.508, 16.846], [8.678, 7.794, 24.165], [8.677, 10.236, 24.223], [7.273, 4.493, 20.439], [6.207, 3.236, 19.415], [8.072, 6.436, 16.202], [10.428, 2.586, 22.214], [8.405, 8.403, 16.324], [10.209, 9.658, 20.368], [3.402, 6.088, 19.442], [4.694, 1.108, 20.634], [5.178, 1.176, 22.694], [3.428, 7.838, 22.21], [1.677, 4.984, 24.22], [5.177, 4.985, 24.221], [5.478, 4.086, 17.798], [1.677, 1.175, 22.696], [8.678, 2.544, 24.169], [9.726, 2.475, 17.787], [7.24, 4.04, 16.74], [8.674, 4.984, 24.222], [6.926, 5.311, 22.407], [10.174, 8.324, 17.29], [6.931, 7.839, 22.209], [1.677, 7.793, 24.163], [6.93, 0.063, 22.406], [1.678, 10.234, 24.222], [0.1, 5.359, 19.679], [10.426, 3.839, 23.798], [4.557, 5.899, 17.586], [3.761, 4.096, 19.218], [1.683, 10.114, 16.58], [8.679, 1.176, 22.697], [10.425, 5.311, 22.408], [2.844, 7.707, 16.246], [3.003, 7.17, 13.366], [1.703, 2.126, 16.652], [0.915, 4.792, 15.762], [5.269, 1.829, 10.067], [8.604, 8.766, 19.847], [6.926, 9.445, 15.282], [3.356, 0.929, 16.592], [5.775, 9.408, 10.466], [9.844, 1.543, 14.697], [7.01, 1.78, 15.006], [3.268, 0.735, 18.738], [10.392, 0.93, 16.698], [4.603, 9.932, 16.706], [8.686, 0.022, 16.758], [7.268, 5.597, 13.315], [6.841, 0.621, 18.805]]}, "run_times": ["melt and quench of 2 cells with the learned potential PET-MAD, 64 runs (161 atoms): 2,244 to 7,553 s each on 4 vCPUs (AMD EPYC, Intel Xeon).", "r²SCAN relaxation, 122 runs (161 atoms): 326 to 2,683 s each on 16 vCPUs (AMD EPYC, Intel Xeon).", "HSE06 single point, 2 runs (161 atoms): 611 to 837 s each on 16 vCPUs (AMD EPYC)."]}